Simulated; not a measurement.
{"formula": "HgWO4", "space_group": "C2/c", "property": "lattice thermal conductivity", "of": {"temperature_K": 600}, "method": {"name": "the phonons' Boltzmann equation with three-phonon, four-phonon and isotope scattering, and wave-like tunnelling between branches, on forces from r²SCAN", "program": "The DFT code, phono3py 4.13 and FourPhonon 1.3, with our own scripts for the force constants", "known_error": "In our test of r²SCAN near 300 K on 7 crystals with such strongly damped phonons, it was typically a factor of 1.4 from the measured value, and mostly too low."}, "notes": ["The conductivity is a mean over directions, for the perfect lattice as it is at 0 K, whether or not that survives to this temperature.", "The force constants were fitted to the forces in 118 randomly displaced supercells, with Born charges found by perturbation theory with r²SCAN.", "The strongest bonds set the cubic forces' share, which says little of a loosely held atom.", "The carriers' medians are weighted by the heat that each mode carries, and that of the free path needn't be the product of the other two. These medians follow whichever modes still carry the heat, so more scattering can raise them.", "The carriers' speed along a direction is only its part that way, and the figures that name no direction are of the mean.", "Branches are counted from the lowest at each wavevector.", "The phonons' mesh has 810 wavevectors, and a listed mode's share of the heat is that of all its equivalent wavevectors together. The modes nearest Γ also stand for the longer waves that the mesh misses, so their shares, and those of the lowest frequencies, depend on the mesh. The four-phonon rates are sampled at random, so the lifetime and share of a mode that is scattered mostly that way can be far off.", "Tunnelling between branches is in the conductivity, and is left out of the shares of the heat and of the medians.", "Wavevectors q are in the reciprocal axes of the conventional cell.", "The values leave out spin–orbit coupling.", "The remaining notes are on the crystal's structure and ground state.", "The gap in r²SCAN is typically 20 to 30% too narrow, by our tests."], "caution": "Some of these results are doubtful; see the notes after them.", "values": {"conductivity_W_per_m_K": 1.5, "conductivity_by_axis_W_per_m_K": {"a": 2.1, "b": 0.91, "c": 1.9}, "principal_conductivities_W_per_m_K": [0.91, 1.4, 2.3], "isotopically_pure_conductivity_W_per_m_K": 1.5, "conductivity_in_100_nm_grains_W_per_m_K": 1.4, "conductivity_by_axis_within_one_100_nm_grain_W_per_m_K": {"a": 1.9, "b": 0.81, "c": 1.7}, "frequency_below_which_heat_is_carried_in_100_nm_grains_cm-1": {"50%": 55, "90%": 502}, "percent_of_heat_by_the_lowest_three_branches_in_100_nm_grains": 52, "lattice_thermal_diffusivity_mm2_per_s": 0.55, "isochoric_heat_capacity_MJ_per_m3_K": 2.78, "heat_carriers": {"median_free_path_nm": 6.3, "median_speed_km_per_s": 1.8, "median_lifetime_ps": 3.9, "percent_of_heat_capacity_that_carries_half_the_heat": 1.6}, "heat_carriers_along_the_best_direction": {"median_speed_km_per_s": 1.6, "median_lifetime_ps": 4.2, "percent_of_heat_capacity_that_carries_half_the_heat": 0.9}, "heat_carriers_along_the_worst_direction": {"median_speed_km_per_s": 1.1, "median_lifetime_ps": 4.2, "percent_of_heat_capacity_that_carries_half_the_heat": 0.67}, "frequency_below_which_heat_is_carried_cm-1": {"50%": 46, "90%": 470}, "percent_of_heat_by_frequency_cm-1": {"0 to 100": 74, "100 to 200": 9, "200 to 300": 4, "300 to 400": 3, "400 to 500": 2, "500 to 600": 1, "600 to 700": 3, "over 700": 4}, "percent_of_heat_by_branch": {"1": 16, "2": 25, "3": 18, "4": 4, "5": 3, "6": 5, "7 to 36": 30}, "modes_that_carry_the_most_heat": [{"branch": 3, "at": "q = (1/5, 0, −1/9)", "equivalent_wavevectors": 2, "frequency_cm-1": 38, "speed_km_per_s": 4.7, "lifetime_ps": 15, "percent_of_heat": 3.4}, {"branch": 3, "at": "q = (1/5, 1/9, −1/9)", "equivalent_wavevectors": 4, "frequency_cm-1": 42, "speed_km_per_s": 4.0, "lifetime_ps": 7.5, "percent_of_heat": 1.9}, {"branch": 3, "at": "q = (1/5, 1/9, 0)", "equivalent_wavevectors": 4, "frequency_cm-1": 36, "speed_km_per_s": 4.3, "lifetime_ps": 5.7, "percent_of_heat": 1.6}, {"branch": 3, "at": "q = (1/5, 0, 0)", "equivalent_wavevectors": 2, "frequency_cm-1": 32, "speed_km_per_s": 5.1, "lifetime_ps": 6.8, "percent_of_heat": 1.5}, {"branch": 2, "at": "q = (1/5, 1/9, 0)", "equivalent_wavevectors": 4, "frequency_cm-1": 18, "speed_km_per_s": 2.2, "lifetime_ps": 20, "percent_of_heat": 1.4}, {"branch": 3, "at": "q = (0, 1/9, 1/9)", "equivalent_wavevectors": 4, "frequency_cm-1": 33, "speed_km_per_s": 3.3, "lifetime_ps": 8.2, "percent_of_heat": 1.4}, {"branch": 2, "at": "q = (0, 1/9, 0)", "equivalent_wavevectors": 2, "frequency_cm-1": 13, "speed_km_per_s": 2.1, "lifetime_ps": 37, "percent_of_heat": 1.4}, {"branch": 2, "at": "q = (1/5, 0, 0)", "equivalent_wavevectors": 2, "frequency_cm-1": 15, "speed_km_per_s": 2.4, "lifetime_ps": 27, "percent_of_heat": 1.3}], "heat_capacity_weighted_anharmonic_linewidth_percent_of_frequency": 4.9, "cubic_forces_at_classical_thermal_displacements_percent_of_harmonic": 21, "four_phonon_percent_of_heat_carrying_phonons_scattering": 26, "tunnelling_percent_of_conductivity": 20}, "structure": {"cell": {"a": 11.376, "b": 6.074, "c": 5.146, "beta": 112.59}, "sites": [["Hg", "4c", 0.25, 0.25, 0], ["W", "4e", 0, 0.1879, 0.25], ["O", "8f", 0.0962, 0.0918, 0.0301], ["O", "8f", 0.1152, 0.3649, 0.4734]], "relaxed_in": "r²SCAN", "starting_structure": "a measured one from the Crystallography Open Database"}, "ground_state": {"method": "r²SCAN", "program": "dft", "energy_above_hull_meV_per_atom": 0, "magnetic_order": "none"}, "notes_on_the_results": {"notes": ["The direction of the lowest principal value lies along b.", "The conductivity would be 34% higher without four-phonon scattering, and unchanged in the relaxation-time approximation.", "Our own correction for the longest sound waves, which phono3py's mesh samples poorly, gives 9% of the conductivity.", "The grains' walls are taken to scatter every phonon. The conductivity in grains includes 0.30 W/(m K) of tunnelling, which was calculated again with the walls' scattering added to the modes' widths. The values by axis within one grain include tunnelling.", "Tunnelling isn't calculated again for the mean values without four-phonon scattering and with one isotope of each element, but is held at 0.30 W/(m K).", "By the fitted force constants, the lowest optical mode at Γ is 58 cm⁻¹, with 80% of its kinetic energy on Hg and 15% on W; and the lowest mode of the waves that double the cell, at the zone-boundary point q = (1, 0, 0), is 33 cm⁻¹, with 85% of its kinetic energy on Hg. Under 40 cm⁻¹ the fit can be off by tens of cm⁻¹, and can hide a weak instability. A mode can be low because its atoms are heavy, so these shares needn't show which atom is held most loosely.", "At 600 K its phonons are strongly damped. Heat then also shifts their frequencies, which is left out, and can change the value by a third or more.", "A separate calculation of its harmonic spectrum, by frozen waves, found no imaginary mode at its own wavevectors."]}, "run_times": {"this_property": ["Drawing of randomly displaced supercells: 2 s on 4 vCPUs (Intel Xeon).", "r²SCAN single point, 98 runs: from 8 s (36 atoms, 4 k-points) to 26 s (36 atoms, 12 k-points) on 4 vCPUs (AMD EPYC), summing to 30 min.", "r²SCAN single point, 24 runs: from 6 s (36 atoms, 18 k-points) to 16 s (60 atoms, 12 k-points) on 16 vCPUs (AMD EPYC), summing to 4.2 min.", "r²SCAN DFPT permittivity and Born charges with their ground state (12 atoms, 60 k-points, further k-points of its own for the field's response): 14 s on 16 vCPUs (AMD EPYC).", "phono3py and FourPhonon, phonon Boltzmann transport with three-phonon scattering and randomly sampled four-phonon processes, after a fit of force constants to given forces (12 atoms, 810 three-phonon q-points): 6.1 min on 16 vCPUs (AMD EPYC).", "Together these used 4.8 vCPU-hours."]}}